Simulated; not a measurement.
{"formula": "Ga4SnO8", "space_group": "C2/m", "property": "lattice thermal conductivity", "of": {"temperature_K": 300}, "method": {"name": "the phonons' Boltzmann equation with three-phonon, four-phonon and isotope scattering, and wave-like tunnelling between branches, on forces from r²SCAN", "program": "The DFT code, phono3py 4.13 and FourPhonon 1.3, with our own scripts for the force constants", "known_error": "In our test of r²SCAN near 300 K on 44 crystals that are bonded in three dimensions, it lay typically 13% above single crystals' measured values and 50% above polycrystals', and one in ten was off by a factor of 2."}, "notes": ["The crystal is taken as perfectly ordered, and any mixing of its elements on one kind of site, as in a solid solution, would usually lower the conductivity, and greatly if their masses differ widely.", "The conductivity is a mean over directions, for the perfect lattice as it is at 0 K, whether or not that survives to this temperature.", "The force constants were fitted to the forces in 108 randomly displaced supercells, with Born charges found by perturbation theory with r²SCAN.", "The strongest bonds set the cubic forces' share, which says little of a loosely held atom.", "The carriers' medians are weighted by the heat that each mode carries, and that of the free path needn't be the product of the other two. These medians follow whichever modes still carry the heat, so more scattering can raise them.", "The carriers' speed along a direction is only its part that way, and the figures that name no direction are of the mean.", "Branches are counted from the lowest at each wavevector.", "The phonons' mesh has 750 wavevectors, and a listed mode's share of the heat is that of all its equivalent wavevectors together. The modes nearest Γ also stand for the longer waves that the mesh misses, so their shares, and those of the lowest frequencies, depend on the mesh.", "Tunnelling between branches is in the conductivity, and is left out of the shares of the heat and of the medians.", "The grains' walls are taken to scatter every phonon. The values by axis within one grain have the bulk crystal's tunnelling.", "An element's sites are numbered in the order in which the structure lists them.", "Wavevectors q are in the reciprocal axes of the conventional cell.", "The values leave out spin–orbit coupling.", "The remaining notes are on the crystal's structure and ground state.", "The gap in r²SCAN is typically 20 to 30% too narrow, by our tests."], "structure": {"cell": {"a": 12.133, "b": 3.093, "c": 9.591, "beta": 123.43}, "sites": [["Ga", "4i", 0.2395, 0, 0.6335], ["Ga", "4i", 0.4649, 0, 0.2932], ["Sn", "2a", 0, 0, 0], ["O", "4i", 0.1037, 0, 0.6827], ["O", "4i", 0.172, 0, 0.2278], ["O", "4i", 0.3543, 0, 0.54], ["O", "4i", 0.4372, 0, 0.0834]], "relaxed_in": "r²SCAN", "starting_structure": "a calculated one from the Open Quantum Materials Database"}, "values": {"conductivity_W_per_m_K": 14, "conductivity_by_axis_W_per_m_K": {"a": 9.0, "b": 20, "c": 12}, "principal_conductivities_W_per_m_K": [8.7, 12, 20], "isotopically_pure_conductivity_W_per_m_K": 14, "conductivity_in_100_nm_grains_W_per_m_K": 8.1, "conductivity_by_axis_within_one_100_nm_grain_W_per_m_K": {"a": 4.9, "b": 13, "c": 6.2}, "frequency_below_which_heat_is_carried_in_100_nm_grains_cm-1": {"50%": 114, "90%": 248}, "percent_of_heat_by_the_lowest_three_branches_in_100_nm_grains": 50, "lattice_thermal_diffusivity_mm2_per_s": 5.2, "isochoric_heat_capacity_MJ_per_m3_K": 2.64, "heat_carriers": {"median_free_path_nm": 56, "median_speed_km_per_s": 3.3, "median_lifetime_ps": 16, "percent_of_heat_capacity_that_carries_half_the_heat": 0.98}, "heat_carriers_along_the_best_direction": {"median_speed_km_per_s": 2.7, "median_lifetime_ps": 9.1, "percent_of_heat_capacity_that_carries_half_the_heat": 1.4}, "heat_carriers_along_the_worst_direction": {"median_speed_km_per_s": 2.5, "median_lifetime_ps": 22, "percent_of_heat_capacity_that_carries_half_the_heat": 0.3}, "frequency_below_which_heat_is_carried_cm-1": {"50%": 75, "90%": 202}, "percent_of_heat_by_frequency_cm-1": {"0 to 50": 28, "50 to 100": 34, "100 to 150": 17, "150 to 200": 11, "200 to 250": 5, "250 to 300": 2, "over 300": 4}, "percent_of_heat_by_branch": {"1": 17, "2": 29, "3": 22, "4": 4, "5": 5, "6": 3, "7 to 39": 20}, "modes_that_carry_the_most_heat": [{"branch": 2, "at": "q = (0, 1/15, 0)", "equivalent_wavevectors": 2, "frequency_cm-1": 30, "speed_km_per_s": 4.1, "lifetime_ps": 230, "percent_of_heat": 4.1}, {"branch": 3, "at": "q = (0, 0, 1/5)", "equivalent_wavevectors": 2, "frequency_cm-1": 59, "speed_km_per_s": 6.9, "lifetime_ps": 56, "percent_of_heat": 2.6}, {"branch": 3, "at": "q = (1/5, 0, −1/5)", "equivalent_wavevectors": 2, "frequency_cm-1": 50, "speed_km_per_s": 6.8, "lifetime_ps": 51, "percent_of_heat": 2.4}, {"branch": 3, "at": "q = (0, 1/15, 0)", "equivalent_wavevectors": 2, "frequency_cm-1": 56, "speed_km_per_s": 7.7, "lifetime_ps": 32, "percent_of_heat": 2.0}, {"branch": 3, "at": "q = (1/5, 1/15, −1/5)", "equivalent_wavevectors": 4, "frequency_cm-1": 75, "speed_km_per_s": 7.0, "lifetime_ps": 22, "percent_of_heat": 1.9}, {"branch": 3, "at": "q = (1/5, 0, 0)", "equivalent_wavevectors": 2, "frequency_cm-1": 38, "speed_km_per_s": 5.7, "lifetime_ps": 61, "percent_of_heat": 1.8}, {"branch": 2, "at": "q = (0, 1/15, 1/5)", "equivalent_wavevectors": 4, "frequency_cm-1": 47, "speed_km_per_s": 4.2, "lifetime_ps": 59, "percent_of_heat": 1.7}, {"branch": 3, "at": "q = (1/5, 1/15, 0)", "equivalent_wavevectors": 4, "frequency_cm-1": 67, "speed_km_per_s": 7.1, "lifetime_ps": 19, "percent_of_heat": 1.7}], "heat_capacity_weighted_anharmonic_linewidth_percent_of_frequency": 1.3, "cubic_forces_at_classical_thermal_displacements_percent_of_harmonic": 14, "four_phonon_percent_of_heat_carrying_phonons_scattering": 5, "tunnelling_percent_of_conductivity": 2}, "ground_state": {"method": "r²SCAN", "program": "dft", "energy_above_hull_meV_per_atom": 10, "magnetic_order": "none"}, "notes_on_the_results": {"notes": ["The direction of the lowest principal value lies 16° from a.", "The conductivity would be 5% higher without four-phonon scattering, and 1% lower in the relaxation-time approximation.", "Our own correction for the longest sound waves, which phono3py's mesh samples poorly, gives 13% of the conductivity.", "Tunnelling isn't calculated again for the mean values without four-phonon scattering, with one isotope of each element and in grains, but is held at 0.34 W/(m K).", "By the fitted force constants, the lowest optical mode at Γ is 106 cm⁻¹, moving the atoms mostly along b, with 84% of its kinetic energy on Ga (63% on Ga2 and 21% on Ga1) and 16% on O (12% on O1); and the lowest mode of the waves that double the cell, at q = (0, 0, 1/2), is 57 cm⁻¹, moving the atoms mostly along b, with 41% of its kinetic energy on Sn, 39% on Ga (24% on Ga2 and 15% on Ga1) and 20% on O.", "A separate calculation of its harmonic spectrum, by frozen waves, found no imaginary mode at its own wavevectors."]}, "run_times": {"this_property": ["Drawing of randomly displaced supercells: 2 s on 4 vCPUs (AMD EPYC).", "r²SCAN single point, 44 runs: from 9 s (65 atoms, 8 k-points) to 21 s (65 atoms, 2×2×2 k-mesh) on 16 vCPUs, summing to 8.9 min.", "r²SCAN single point, 68 runs: from 13 s (39 atoms, 2×2×2 k-mesh) to 26 s (52 atoms, 2×2×2 k-mesh) on 4 vCPUs (AMD EPYC), summing to 23 min.", "r²SCAN DFPT permittivity and Born charges with their ground state (13 atoms, 108 k-points, further k-points of its own for the field's response): 3.1 min on 4 vCPUs (AMD EPYC 7R43).", "phono3py and FourPhonon, phonon Boltzmann transport with three-phonon scattering and randomly sampled four-phonon processes, after a fit of force constants to given forces (13 atoms, 750 three-phonon q-points): 9.2 min on 16 vCPUs (AMD EPYC).", "Together these used 6.5 vCPU-hours."]}}